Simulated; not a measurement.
{"material": "amorphous Sc₀.₆Si₀.₄O₁.₀₃N₀.₄₄ on Si", "family": "amorphous insulators on silicon, germanium and other cubic channels", "design": {"channel": "Si", "host": "Sc", "guest": "Si", "share": 0.4, "nitrogen": 0.3}, "what": "one periodic stack of amorphous Sc₀.₆Si₀.₄O₁.₀₃N₀.₄₄ and Si(001), with two interfaces", "formula": "Sc31N27O64Si109", "method": "A stack is periodic, with two abrupt interfaces on Si(001), and has no native oxide, interlayer, hydrogen or fixed charge. The insulator has just enough extra anions to take the electrons of the faces' cut bonds. The insulator was melted and quenched between the faces by the learned potential PET-MAD, with every mass set to 25 u, under restraints that keep the channel whole, its back bonds free of anions, the anions apart and the film unpolarised. Then r²SCAN relaxed it for up to about eight steps at one k-point, with the channel's inner planes held, and lined up the two sides by the potentials at their atoms. The insulator's edges are medians over 6 cells of the glass alone, which PET-MAD quenched and r²SCAN relaxed. They are from PBE0 with 1/ε∞ of exact exchange, in one snapshot of PET-MAD's zero-point and 300 K vibrations. The channel's edges are HSE06's at r²SCAN's lattice, with the valence edge raised as spin–orbit coupling raises r²SCAN's. The code is our DFT code, but for the channel's lattice and spin–orbit shift and the glass's ε∞, which are VASP's.", "check_against_measurements": {"summary": "This method failed its check, against internal photoemission from one group on 12 channels and photoemission from seven groups on silicon. Between channels, a change in the insulator's conduction edge over the channel's valence edge was 0.68 eV off (root mean square), where 0.5 was allowed and predicting no change gives 0.70. A change of insulator was 0.69 eV off for electrons, against 0.64, and 0.87 for holes, against 0.92. Without silica, both were about twice as far off as predicting no change. Against internal photoemission, the conduction edges of insulators other than silica lay 0.5 eV too low on silicon, on average, and 0.5 eV too high on germanium. Barriers for holes were 0.7 eV too high on average, and Al₂O₃'s and HfO₂'s on silicon 0.9 to 2.3 eV too high. Nine of the alloy channels weren't compared, SiGe among them. The channel's gap, which the barrier for electrons subtracts, is unchecked, as are the density, the permittivity and the bonds.", "properties": {}}, "caveats": ["The potential feels no long-range field, and it sets where the ions near the interface end up, and so the interface's dipole. Melting eight pairs again in r²SCAN moved their mean barriers by up to 0.7 eV, and the standard errors leave that out.", "A stack has a gap if r²SCAN gives it over 0.3 eV at its one k-point. The others are averaged in, and the mean is unsound if they are the majority.", "By our own rule, a cell is partly crystallised if its cations' strongest Bragg peak is over half a perfect crystal's. Glassy ones have 0.15 to 0.4 of it, and some lie between.", "The hybrid's gaps of these glasses can miss those of real films by about 2 eV either way. Silica's is 9.9 eV against a measured 8.9 (Afanas'ev and Stesmans, 2000)."], "against_photoemission": "This very pair wasn't compared. In the check's Sc₂O₃ on Si, the insulator's conduction edge over the channel's valence edge is 0.33 eV below one group's measured value, and the barrier for holes is 0.51 eV above what follows from that group's gap of the insulator. Nitrogen moves the valence edge, and this design may miss by another amount.", "this_stack": {"electron_barrier_ev": 1.847, "hole_barrier_ev": 2.327, "r2scan_gap_at_one_k_point_ev": 1.254}, "mean_of_all_stacks": {"electron_barrier_ev": 1.802, "hole_barrier_ev": 2.37, "percent_with_a_gap": 80.0}, "partly_crystallised": false, "strongest_bragg_peak_of_the_cations": 0.16, "mean_atom_of_the_channel_faces": {"bonds_to_insulator_anions": 2.0, "bonds_to_insulator_cations": 0.0, "bonds_along_the_face": 0.0, "share_with_under_four_bonds": 0.0}, "largest_force_left_ev_angstrom": 0.149, "quench_ps": 13.8, "structure_from_learned_potential": {"lattice_angstrom": [[10.88, 0.0, 0.0], [0.0, 10.88, 0.0], [0.0, 0.0, 31.201]], "sites_fractional": [["Si", 0.9717, 0.9851, 0.4382], ["Si", 0.2522, 0.2679, 0.4365], ["Si", 0.9766, 0.4912, 0.4357], ["Si", 0.2659, 0.7716, 0.4338], ["Si", 0.4783, 0.9884, 0.4345], ["Si", 0.7673, 0.277, 0.4442], ["Si", 0.4708, 0.4808, 0.4363], ["Si", 0.7768, 0.7656, 0.4387], ["Si", 0.1172, 0.3781, 0.3929], ["Si", 0.3685, 0.1298, 0.3929], ["Si", 0.1203, 0.8824, 0.394], ["Si", 0.3724, 0.6262, 0.3915], ["Si", 0.6231, 0.3749, 0.3965], ["Si", 0.867, 0.1311, 0.3962], ["Si", 0.6301, 0.8772, 0.3957], ["Si", 0.8772, 0.6331, 0.391], ["Si", 0.9968, 0.2474, 0.3499], ["Si", 0.2472, 0.0022, 0.3491], ["Si", 0.0051, 0.7528, 0.3483], ["Si", 0.247, 0.5, 0.3489], ["Si", 0.5018, 0.2508, 0.3501], ["Si", 0.7485, 0.0038, 0.3503], ["Si", 0.5043, 0.7517, 0.35], ["Si", 0.7479, 0.501, 0.3504], ["Si", 0.125, 0.125, 0.3051], ["Si", 0.375, 0.375, 0.3051], ["Si", 0.125, 0.625, 0.3051], ["Si", 0.375, 0.875, 0.3051], ["Si", 0.625, 0.125, 0.3051], ["Si", 0.875, 0.375, 0.3051], ["Si", 0.625, 0.625, 0.3051], ["Si", 0.875, 0.875, 0.3051], ["Si", 0.0, 0.0, 0.2615], ["Si", 0.25, 0.25, 0.2615], ["Si", 0.0, 0.5, 0.2615], ["Si", 0.25, 0.75, 0.2615], ["Si", 0.5, 0.0, 0.2615], ["Si", 0.75, 0.25, 0.2615], ["Si", 0.5, 0.5, 0.2615], ["Si", 0.75, 0.75, 0.2615], ["Si", 0.125, 0.375, 0.2179], ["Si", 0.375, 0.125, 0.2179], ["Si", 0.125, 0.875, 0.2179], ["Si", 0.375, 0.625, 0.2179], ["Si", 0.625, 0.375, 0.2179], ["Si", 0.875, 0.125, 0.2179], ["Si", 0.625, 0.875, 0.2179], ["Si", 0.875, 0.625, 0.2179], ["Si", 0.0, 0.25, 0.1743], ["Si", 0.25, 0.0, 0.1743], ["Si", 0.0, 0.75, 0.1743], ["Si", 0.25, 0.5, 0.1743], ["Si", 0.5, 0.25, 0.1743], ["Si", 0.75, 0.0, 0.1743], ["Si", 0.5, 0.75, 0.1743], ["Si", 0.75, 0.5, 0.1743], ["Si", 0.125, 0.125, 0.1308], ["Si", 0.375, 0.375, 0.1308], ["Si", 0.125, 0.625, 0.1308], ["Si", 0.375, 0.875, 0.1308], ["Si", 0.625, 0.125, 0.1308], ["Si", 0.875, 0.375, 0.1308], ["Si", 0.625, 0.625, 0.1308], ["Si", 0.875, 0.875, 0.1308], ["Si", 0.0035, 0.9976, 0.0856], ["Si", 0.2501, 0.2489, 0.0869], ["Si", 0.002, 0.4967, 0.0877], ["Si", 0.2544, 0.7452, 0.0859], ["Si", 0.5072, 0.9941, 0.0891], ["Si", 0.7461, 0.2581, 0.0863], ["Si", 0.5047, 0.4956, 0.084], ["Si", 0.7572, 0.7435, 0.0848], ["Si", 0.1182, 0.3679, 0.0433], ["Si", 0.3893, 0.1268, 0.0478], ["Si", 0.1374, 0.8752, 0.0407], ["Si", 0.3696, 0.6093, 0.0403], ["Si", 0.6362, 0.3834, 0.0353], ["Si", 0.8746, 0.1316, 0.0463], ["Si", 0.6275, 0.8696, 0.0431], ["Si", 0.8894, 0.6178, 0.0402], ["Si", 0.9806, 0.2587, 0.9971], ["Si", 0.3012, 0.9804, 0.0035], ["Si", 0.0419, 0.7202, 0.9981], ["Si", 0.216, 0.5024, 0.9958], ["Si", 0.518, 0.2311, 0.9985], ["Si", 0.7275, 0.0314, 0.0057], ["Si", 0.4869, 0.7514, 0.0014], ["Si", 0.7991, 0.4815, 0.9878], ["O", 0.5411, 0.7371, 0.5277], ["Sc", 0.4002, 0.3166, 0.7191], ["Si", 0.4669, 0.0752, 0.7439], ["Sc", 0.0647, 0.9847, 0.6815], ["N", 0.6553, 0.3725, 0.7605], ["O", 0.7981, 0.9923, 0.9617], ["N", 0.2263, 0.6238, 0.7416], ["O", 0.8879, 0.9155, 0.8917], ["Sc", 0.5585, 0.6331, 0.6754], ["Sc", 0.2159, 0.9462, 0.5854], ["O", 0.8696, 0.3915, 0.4547], ["N", 0.5605, 0.0468, 0.5668], ["N", 0.4773, 0.5339, 0.7247], ["O", 0.6783, 0.5432, 0.5474], ["O", 0.9715, 0.8003, 0.96], ["Sc", 0.0288, 0.4757, 0.6287], ["N", 0.7107, 0.6145, 0.7088], ["O", 0.2763, 0.5337, 0.5503], ["N", 0.1326, 0.6169, 0.9715], ["O", 0.3993, 0.9871, 0.6285], ["N", 0.85, 0.0611, 0.5809], ["O", 0.6173, 0.1208, 0.9866], ["O", 0.655, 0.258, 0.6045], ["N", 0.1262, 0.2671, 0.7929], ["Si", 0.7229, 0.9987, 0.7578], ["O", 0.3386, 0.9822, 0.5361], ["Sc", 0.9876, 0.9806, 0.9408], ["N", 0.5382, 0.1826, 0.7079], ["O", 0.5497, 0.6903, 0.9589], ["Sc", 0.1882, 0.5518, 0.9058], ["N", 0.4025, 0.6341, 0.8086], ["N", 0.5562, 0.5504, 0.884], ["Sc", 0.8686, 0.058, 0.8478], ["O", 0.3667, 0.2537, 0.6475], ["Si", 0.8214, 0.0091, 0.6311], ["O", 0.9754, 0.6582, 0.6458], ["Sc", 0.3172, 0.2925, 0.8238], ["N", 0.8883, 0.3594, 0.9702], ["O", 0.0659, 0.491, 0.6912], ["O", 0.2945, 0.0527, 0.9577], ["N", 0.9346, 0.2233, 0.8651], ["Si", 0.6201, 0.5811, 0.5928], ["O", 0.6526, 0.5902, 0.7935], ["N", 0.5101, 0.5172, 0.4875], ["O", 0.1266, 0.089, 0.5558], ["N", 0.3184, 0.9612, 0.8493], ["Sc", 0.8562, 0.3619, 0.9007], ["Si", 0.0816, 0.163, 0.5123], ["O", 0.2193, 0.8567, 0.6632], ["O", 0.0251, 0.0586, 0.4797], ["O", 0.6853, 0.3368, 0.883], ["Sc", 0.8874, 0.7228, 0.9086], ["O", 0.0249, 0.6466, 0.8745], ["O", 0.1433, 0.9537, 0.9067], ["O", 0.6667, 0.4859, 0.6298], ["N", 0.1124, 0.0414, 0.7386], ["Sc", 0.9336, 0.7443, 0.5938], ["Si", 0.6347, 0.5284, 0.7466], ["Sc", 0.3842, 0.4012, 0.5185], ["O", 0.2327, 0.5916, 0.6303], ["O", 0.8756, 0.8679, 0.6408], ["O", 0.8381, 0.9715, 0.7917], ["N", 0.32, 0.6953, 0.8863], ["Sc", 0.3416, 0.8853, 0.9137], ["Si", 0.364, 0.5651, 0.7624], ["O", 0.4202, 0.2291, 0.5322], ["Si", 0.3641, 0.8992, 0.6703], ["Sc", 0.0186, 0.9263, 0.7772], ["Sc", 0.7154, 0.149, 0.551], ["Sc", 0.3787, 0.8077, 0.5139], ["Sc", 0.2364, 0.2222, 0.939], ["O", 0.8771, 0.8752, 0.4536], ["O", 0.1296, 0.3177, 0.6237], ["N", 0.99, 0.2726, 0.5336], ["Sc", 0.1249, 0.6452, 0.5267], ["O", 0.8565, 0.4929, 0.8474], ["O", 0.0861, 0.8068, 0.5685], ["N", 0.7343, 0.6687, 0.4762], ["N", 0.1983, 0.19, 0.8732], ["O", 0.9804, 0.5667, 0.5663], ["N", 0.7691, 0.5612, 0.9408], ["Sc", 0.1397, 0.6706, 0.681], ["O", 0.352, 0.4473, 0.8679], ["O", 0.5085, 0.9424, 0.9024], ["O", 0.3827, 0.8726, 0.4472], ["N", 0.0897, 0.4224, 0.864], ["O", 0.1256, 0.7832, 0.8037], ["N", 0.2045, 0.2702, 0.7086], ["Sc", 0.8394, 0.7506, 0.6982], ["Sc", 0.5079, 0.0472, 0.8437], ["Sc", 0.9958, 0.1835, 0.5968], ["O", 0.3925, 0.971, 0.7142], ["O", 0.6702, 0.0011, 0.6412], ["O", 0.8766, 0.3625, 0.6128], ["Sc", 0.1332, 0.4233, 0.7451], ["O", 0.6582, 0.715, 0.6108], ["O", 0.7398, 0.3091, 0.6819], ["Si", 0.1904, 0.1692, 0.7534], ["O", 0.4694, 0.5662, 0.5999], ["O", 0.3553, 0.3766, 0.4526], ["N", 0.0152, 0.7675, 0.7291], ["O", 0.2426, 0.4158, 0.9521], ["Si", 0.6169, 0.624, 0.5049], ["O", 0.5076, 0.0481, 0.4814], ["O", 0.1961, 0.2243, 0.4831], ["O", 0.0633, 0.0167, 0.8311], ["O", 0.7515, 0.8952, 0.7218], ["O", 0.6893, 0.0515, 0.8626], ["O", 0.4646, 0.7912, 0.662], ["O", 0.0271, 0.5335, 0.4834], ["O", 0.9204, 0.091, 0.6593], ["N", 0.2318, 0.7251, 0.4836], ["Si", 0.6764, 0.2528, 0.7259], ["Si", 0.2174, 0.2345, 0.6548], ["Si", 0.9997, 0.5305, 0.8418], ["N", 0.3505, 0.1643, 0.7674], ["Sc", 0.5111, 0.3526, 0.8986], ["O", 0.0597, 0.1683, 0.9633], ["Sc", 0.5614, 0.8854, 0.6058], ["O", 0.4474, 0.2714, 0.9541], ["O", 0.1672, 0.0936, 0.6404], ["O", 0.7053, 0.7539, 0.8984], ["Sc", 0.2979, 0.7847, 0.8258], ["Si", 0.3265, 0.6166, 0.5916], ["O", 0.3841, 0.8582, 0.9843], ["N", 0.5727, 0.0119, 0.7777], ["Si", 0.7391, 0.3521, 0.6331], ["O", 0.3312, 0.7618, 0.5772], ["Sc", 0.5225, 0.1461, 0.6348], ["Sc", 0.6882, 0.9383, 0.9102], ["Si", 0.183, 0.031, 0.8626], ["Si", 0.4168, 0.5881, 0.8612], ["Si", 0.0742, 0.269, 0.8472], ["Sc", 0.6877, 0.446, 0.8262], ["O", 0.4661, 0.2265, 0.8541], ["O", 0.032, 0.5619, 0.7903], ["O", 0.3186, 0.4193, 0.7716], ["O", 0.7287, 0.2337, 0.4917], ["Sc", 0.909, 0.4325, 0.5257], ["Si", 0.4534, 0.0829, 0.53], ["Si", 0.6395, 0.6317, 0.9207], ["Si", 0.0973, 0.685, 0.7658], ["O", 0.7615, 0.1401, 0.7425]]}, "structure_after_r2scan": {"lattice_angstrom": [[10.88, 0.0, 0.0], [0.0, 10.88, 0.0], [0.0, 0.0, 31.201]], "sites_fractional": [["Si", 0.9683, 0.9845, 0.4379], ["Si", 0.2505, 0.2666, 0.4361], ["Si", 0.9761, 0.4905, 0.4356], ["Si", 0.2625, 0.7702, 0.4338], ["Si", 0.4752, 0.9862, 0.4341], ["Si", 0.7654, 0.2779, 0.4434], ["Si", 0.4689, 0.4795, 0.4356], ["Si", 0.7748, 0.7644, 0.4382], ["Si", 0.1157, 0.3773, 0.3929], ["Si", 0.3668, 0.1282, 0.3929], ["Si", 0.1176, 0.8819, 0.3942], ["Si", 0.3697, 0.6258, 0.3916], ["Si", 0.6213, 0.3746, 0.396], ["Si", 0.8649, 0.1307, 0.3962], ["Si", 0.628, 0.8768, 0.3959], ["Si", 0.876, 0.6327, 0.391], ["Si", 0.9956, 0.2462, 0.3497], ["Si", 0.2457, 0.0005, 0.3489], ["Si", 0.0038, 0.7515, 0.348], ["Si", 0.2463, 0.4989, 0.3486], ["Si", 0.5006, 0.2496, 0.3498], ["Si", 0.7472, 0.0023, 0.35], ["Si", 0.503, 0.7509, 0.3499], ["Si", 0.7479, 0.5003, 0.35], ["Si", 0.125, 0.125, 0.3051], ["Si", 0.375, 0.375, 0.3051], ["Si", 0.125, 0.625, 0.3051], ["Si", 0.375, 0.875, 0.3051], ["Si", 0.625, 0.125, 0.3051], ["Si", 0.875, 0.375, 0.3051], ["Si", 0.625, 0.625, 0.3051], ["Si", 0.875, 0.875, 0.3051], ["Si", 0.0, 0.0, 0.2615], ["Si", 0.25, 0.25, 0.2615], ["Si", 0.0, 0.5, 0.2615], ["Si", 0.25, 0.75, 0.2615], ["Si", 0.5, 0.0, 0.2615], ["Si", 0.75, 0.25, 0.2615], ["Si", 0.5, 0.5, 0.2615], ["Si", 0.75, 0.75, 0.2615], ["Si", 0.125, 0.375, 0.2179], ["Si", 0.375, 0.125, 0.2179], ["Si", 0.125, 0.875, 0.2179], ["Si", 0.375, 0.625, 0.2179], ["Si", 0.625, 0.375, 0.2179], ["Si", 0.875, 0.125, 0.2179], ["Si", 0.625, 0.875, 0.2179], ["Si", 0.875, 0.625, 0.2179], ["Si", 0.0, 0.25, 0.1743], ["Si", 0.25, 0.0, 0.1743], ["Si", 0.0, 0.75, 0.1743], ["Si", 0.25, 0.5, 0.1743], ["Si", 0.5, 0.25, 0.1743], ["Si", 0.75, 0.0, 0.1743], ["Si", 0.5, 0.75, 0.1743], ["Si", 0.75, 0.5, 0.1743], ["Si", 0.125, 0.125, 0.1308], ["Si", 0.375, 0.375, 0.1308], ["Si", 0.125, 0.625, 0.1308], ["Si", 0.375, 0.875, 0.1308], ["Si", 0.625, 0.125, 0.1308], ["Si", 0.875, 0.375, 0.1308], ["Si", 0.625, 0.625, 0.1308], ["Si", 0.875, 0.875, 0.1308], ["Si", 0.0032, 0.9974, 0.0858], ["Si", 0.2493, 0.249, 0.0871], ["Si", 0.0007, 0.4977, 0.0875], ["Si", 0.2538, 0.7455, 0.0859], ["Si", 0.5064, 0.9946, 0.0891], ["Si", 0.7456, 0.258, 0.0866], ["Si", 0.5037, 0.4961, 0.0844], ["Si", 0.7564, 0.7439, 0.0849], ["Si", 0.1162, 0.3663, 0.0435], ["Si", 0.3869, 0.1265, 0.0478], ["Si", 0.1348, 0.8747, 0.0405], ["Si", 0.368, 0.6088, 0.0404], ["Si", 0.6336, 0.3831, 0.0358], ["Si", 0.874, 0.1309, 0.0466], ["Si", 0.6259, 0.8693, 0.043], ["Si", 0.8864, 0.6187, 0.0398], ["Si", 0.9776, 0.2588, 0.9973], ["Si", 0.2981, 0.9801, 0.0038], ["Si", 0.039, 0.7199, 0.9979], ["Si", 0.2137, 0.5011, 0.9962], ["Si", 0.5163, 0.2299, 0.999], ["Si", 0.7257, 0.0314, 0.0062], ["Si", 0.4842, 0.7516, 0.0017], ["Si", 0.796, 0.4819, 0.9879], ["O", 0.5375, 0.7322, 0.5277], ["Sc", 0.3928, 0.3172, 0.7187], ["Si", 0.4619, 0.0766, 0.7439], ["Sc", 0.0592, 0.9858, 0.6808], ["N", 0.653, 0.3758, 0.76], ["O", 0.7958, 0.9907, 0.9622], ["N", 0.2213, 0.6267, 0.7421], ["O", 0.8828, 0.9169, 0.892], ["Sc", 0.55, 0.6311, 0.6743], ["Sc", 0.2092, 0.9454, 0.5844], ["O", 0.8683, 0.3915, 0.4543], ["N", 0.5595, 0.0424, 0.566], ["N", 0.4721, 0.5347, 0.725], ["O", 0.6758, 0.5416, 0.547], ["O", 0.9685, 0.7991, 0.9594], ["Sc", 0.023, 0.4778, 0.6287], ["N", 0.7031, 0.617, 0.7078], ["O", 0.2759, 0.5331, 0.5506], ["N", 0.1308, 0.6162, 0.9722], ["O", 0.3994, 0.99, 0.6289], ["N", 0.8434, 0.0658, 0.5815], ["O", 0.6171, 0.1216, 0.9865], ["O", 0.6471, 0.2611, 0.604], ["N", 0.1209, 0.2668, 0.793], ["Si", 0.7184, 0.0014, 0.7575], ["O", 0.3338, 0.9834, 0.5364], ["Sc", 0.9838, 0.9811, 0.9414], ["N", 0.533, 0.1843, 0.7081], ["O", 0.5448, 0.691, 0.9587], ["Sc", 0.1843, 0.5527, 0.9061], ["N", 0.3972, 0.6327, 0.809], ["N", 0.5521, 0.5514, 0.8841], ["Sc", 0.8626, 0.0598, 0.8482], ["O", 0.3605, 0.255, 0.6485], ["Si", 0.818, 0.0142, 0.6319], ["O", 0.971, 0.6609, 0.6463], ["Sc", 0.3127, 0.2938, 0.8241], ["N", 0.8854, 0.3599, 0.9707], ["O", 0.0635, 0.493, 0.6909], ["O", 0.2905, 0.0523, 0.9579], ["N", 0.9305, 0.2244, 0.8661], ["Si", 0.6194, 0.5865, 0.5919], ["O", 0.6487, 0.5925, 0.793], ["N", 0.5077, 0.5137, 0.4871], ["O", 0.1204, 0.09, 0.5556], ["N", 0.3137, 0.9621, 0.8495], ["Sc", 0.8522, 0.3633, 0.9014], ["Si", 0.0776, 0.1641, 0.5116], ["O", 0.2166, 0.8588, 0.6627], ["O", 0.0215, 0.0587, 0.4795], ["O", 0.6814, 0.3387, 0.883], ["Sc", 0.8832, 0.726, 0.9082], ["O", 0.0216, 0.6473, 0.875], ["O", 0.1386, 0.9554, 0.9068], ["O", 0.6636, 0.4896, 0.629], ["N", 0.1069, 0.0411, 0.7385], ["Sc", 0.9276, 0.7455, 0.5943], ["Si", 0.6299, 0.5306, 0.7462], ["Sc", 0.3812, 0.3992, 0.5179], ["O", 0.2312, 0.5932, 0.6305], ["O", 0.8758, 0.8737, 0.6413], ["O", 0.8324, 0.9741, 0.7918], ["N", 0.3152, 0.6962, 0.8862], ["Sc", 0.337, 0.8861, 0.9138], ["Si", 0.3585, 0.566, 0.7624], ["O", 0.4201, 0.2275, 0.5323], ["Si", 0.3612, 0.901, 0.67], ["Sc", 0.0123, 0.9275, 0.7775], ["Sc", 0.7097, 0.1513, 0.5504], ["Sc", 0.378, 0.8091, 0.5136], ["Sc", 0.2322, 0.2218, 0.9395], ["O", 0.8745, 0.8743, 0.4539], ["O", 0.1232, 0.319, 0.6242], ["N", 0.9862, 0.2744, 0.5333], ["Sc", 0.1226, 0.6472, 0.5271], ["O", 0.8517, 0.4953, 0.8473], ["O", 0.08, 0.809, 0.5691], ["N", 0.7325, 0.6662, 0.4757], ["N", 0.1936, 0.1907, 0.8733], ["O", 0.9756, 0.5691, 0.5667], ["N", 0.7645, 0.5612, 0.9409], ["Sc", 0.1358, 0.672, 0.6808], ["O", 0.3477, 0.448, 0.8683], ["O", 0.5038, 0.9419, 0.9023], ["O", 0.3804, 0.8701, 0.4467], ["N", 0.0852, 0.4229, 0.864], ["O", 0.1213, 0.7841, 0.8043], ["N", 0.1972, 0.2707, 0.7089], ["Sc", 0.834, 0.7524, 0.6978], ["Sc", 0.5042, 0.0484, 0.8437], ["Sc", 0.9904, 0.1869, 0.596], ["O", 0.3881, 0.9722, 0.7142], ["O", 0.6674, 0.006, 0.6427], ["O", 0.8709, 0.3636, 0.6124], ["Sc", 0.126, 0.4239, 0.7453], ["O", 0.6625, 0.7196, 0.6094], ["O", 0.7316, 0.3115, 0.681], ["Si", 0.1848, 0.1693, 0.7534], ["O", 0.4683, 0.5744, 0.6011], ["O", 0.3538, 0.3753, 0.452], ["N", 0.0093, 0.7684, 0.7296], ["O", 0.2393, 0.415, 0.9522], ["Si", 0.6143, 0.6209, 0.504], ["O", 0.5041, 0.0433, 0.4816], ["O", 0.1942, 0.2244, 0.4831], ["O", 0.058, 0.0175, 0.8312], ["O", 0.749, 0.8982, 0.7215], ["O", 0.6841, 0.0542, 0.8634], ["O", 0.4612, 0.7921, 0.6616], ["O", 0.026, 0.5328, 0.4836], ["O", 0.9174, 0.0968, 0.6593], ["N", 0.2298, 0.7264, 0.4842], ["Si", 0.6709, 0.2553, 0.7256], ["Si", 0.2107, 0.2352, 0.6551], ["Si", 0.9954, 0.5316, 0.8422], ["N", 0.3451, 0.1648, 0.7672], ["Sc", 0.5074, 0.3529, 0.8988], ["O", 0.0564, 0.1693, 0.9632], ["Sc", 0.562, 0.8896, 0.6065], ["O", 0.4457, 0.2699, 0.9544], ["O", 0.1635, 0.0947, 0.6407], ["O", 0.7006, 0.7549, 0.899], ["Sc", 0.294, 0.7859, 0.8252], ["Si", 0.3237, 0.6185, 0.5914], ["O", 0.3812, 0.8581, 0.9847], ["N", 0.5687, 0.0142, 0.7774], ["Si", 0.7329, 0.3541, 0.6322], ["O", 0.3231, 0.7625, 0.5759], ["Sc", 0.5184, 0.1486, 0.6363], ["Sc", 0.6827, 0.9397, 0.9109], ["Si", 0.1779, 0.0318, 0.8627], ["Si", 0.4123, 0.5886, 0.8615], ["Si", 0.0694, 0.2697, 0.8475], ["Sc", 0.6828, 0.4487, 0.8264], ["O", 0.4614, 0.2275, 0.8539], ["O", 0.0266, 0.5637, 0.7907], ["O", 0.3116, 0.4205, 0.7714], ["O", 0.7255, 0.235, 0.491], ["Sc", 0.9061, 0.4344, 0.5248], ["Si", 0.4505, 0.0806, 0.5299], ["Si", 0.6356, 0.632, 0.9209], ["Si", 0.0924, 0.6867, 0.7661], ["O", 0.7566, 0.143, 0.7423]]}, "definitions": "The barrier for holes is the channel's valence edge less the insulator's, and that for electrons is the insulator's conduction edge less the channel's. By our own rule, the glass's valence edge passes over one filled level for every 20 anions, which in oxides usually puts it 0.2 to 0.7 eV under the highest, and with nitrogen can put it further. Its conduction edge passes over up to as many empty levels that are spread over fewer than ten atoms.", "run_times": ["r²SCAN and HSE06 on the channel's crystal in our DFT code (8 atoms): 26 s on 16 vCPUs (Intel Xeon).", "melt, quench and vibrations of the glass with PET-MAD, 6 runs (112 atoms): 1,580 to 2,376 s each on 4 vCPUs (AMD EPYC, Intel Xeon).", "r²SCAN relaxation of the glass in our DFT code, 6 runs (112 atoms): 109 to 357 s each on 16 vCPUs (AMD EPYC, Intel Xeon).", "levels of the glass in our DFT code, once with HSE06 and twice with dielectric-dependent PBE0, 6 runs (112 atoms): 243 to 431 s each on 16 vCPUs (AMD EPYC, Intel Xeon).", "melt and quench of the insulator on the channel with PET-MAD, 10 runs (231 atoms): 549 to 1,728 s each on 16 vCPUs (AMD EPYC, Intel Xeon).", "r²SCAN relaxation of the stack in our DFT code, 10 runs (231 atoms): 118 to 275 s each on 16 vCPUs (AMD EPYC, Intel Xeon)."]}